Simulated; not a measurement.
{"formula": "Zr3PdPt2In2Ga", "space_group": "Amm2", "property": "surface energy and work function", "of": {"face": "(0 1 1)", "terminations": ["ZrIn, with Pd at 0.13 Å beneath it as cut", "In, with Pt at 0.51 Å beneath it as cut"]}, "method": {"name": "r²SCAN on a slab", "program": "dft", "known_error": "In our r²SCAN tests, work functions were 0.2 eV too low on average and up to 0.7 (37 faces of 16 crystals), and five elements' mean surface energies within 21% of measurement; compounds' are untested."}, "notes": ["The surface stress is rough: in our test on one face of a metal, it went from 0.8 to 1.9 N/m with the mesh and the thickness.", "The cut breaks 15.0 Zr–In (3.19 to 3.20 Å), 7.5 Pd–In (2.71 Å), 7.5 Zr–Pt (2.98 Å), 3.8 In–In (3.33 Å), 3.8 Pt–In (2.79 Å) and 3.8 Zr–Pd (3.21 Å) bonds per nm², for the two new faces together.", "The slab's two sides differ, so its energy and stress are their means, and any pair of numbers is in the order of the terminations.", "The slab is bare and stoichiometric. A learned potential (PET-OMat) chose its cut and starting positions, from which r²SCAN relaxed it, with its middle held. A reconstruction may have been missed, and no other thickness was tried.", "The values leave out spin–orbit coupling."], "structure": {"cell": {"a": 3.603, "b": 12.807, "c": 7.349}, "sites": [["Zr", "2a", 0, 0, 0], ["Zr", "4d", 0, 0.1974, 0.3806], ["Pd", "2a", 0, 0, 0.5637], ["Pt", "4e", 0.5, 0.1642, 0.0941], ["In", "4e", 0.5, 0.1298, 0.7196], ["Ga", "2b", 0.5, 0, 0.3181]], "relaxed_in": "r²SCAN", "starting_structure": "a calculated one from the Open Quantum Materials Database", "slab": {"atoms": 18, "thickness_A": 12.7, "surface_cell": {"a": 3.6, "b": 7.38, "gamma": 90.0}}}, "values": {"mean_surface_energy_J_per_m2": 1.6, "work_function_eV": [4.31, 4.64], "mean_tensile_surface_stress_averaged_over_directions_N_per_m": 2.6, "outer_atoms_move_out_from_slab_middle_A": [{"In": 0.37, "Zr": -0.23}, {"In": 0.19}]}, "ground_state": {"method": "r²SCAN", "program": "dft", "energy_above_hull_meV_per_atom": 1, "magnetic_order": "none"}, "notes_on_the_results": {"notes": ["Another cut of this face gives 1.69 J/m², as the mean of its two sides."]}, "run_times": {"this_property": ["The learned potential PET-OMat, first guess at the structure, which DFT may not use (9 atoms): 8 s on 4 vCPUs (AMD EPYC).", "The learned potential PET-OMat, screening and relaxations of candidate slabs, 3 runs (at most 112 atoms): from 48 s (1 face) to 4.6 min (12 faces) on 16 vCPUs, summing to 6.3 min.", "r²SCAN relaxation in a fixed cell, 5 runs (cell with vacuum): from 39 s (18 atoms, 50 k-points, 7 steps) to 3.8 min (45 atoms, 25 k-points, 7 steps) on 16 vCPUs, summing to 7.8 min.", "r²SCAN single point, 10 runs: from 24 s (9 atoms, 1,320 k-points) to 93 s (45 atoms, 49 k-points, cell with vacuum) on 16 vCPUs (AMD EPYC), summing to 9.1 min.", "Together these used 6.2 vCPU-hours.", "These runs were for 5 cuts of its faces together."]}}